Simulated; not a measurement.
{"formula": "Tc(SO4)2", "space_group": "C2/c", "property": "effective masses", "method": {"name": "r²SCAN+rVV10 without spin–orbit coupling or phonons, as the bare bands' conductivity masses, averaged over each edge's carriers at 300 K", "program": "The DFT code and BoltzTraP2 26.3.1"}, "notes": ["A carrier's mass is the harmonic mean over directions.", "The distance to the next band is the least at one k-point, among the states within 0.1 eV of the edge.", "The moments are held in their order, which a real crystal may have lost at 300 K. Another order, even of nearly the same energy, can halve or double a heavy mass.", "Values are capped at 50 mₑ. A heavier mass is only rough, and the interpolation's noise can make it far too light.", "Coordinates of k are in the reciprocal axes of the conventional cell.", "The remaining notes are on the crystal's structure and ground state.", "Without a U, the gap in r²SCAN+rVV10 of a compound with moments on an open d shell can be several times too narrow.", "r²SCAN+rVV10 can choose the wrong magnetic order, or give one to a crystal that really has none."], "caution": "Some of these results are doubtful; see the notes after them.", "values": {"electron_mass_mₑ": 41, "electron_masses_by_direction_mₑ": {"along a": 18, "along b": "over 50", "normal to the ab plane": "over 50"}, "electron_density_of_states_mass_mₑ": 19, "effective_density_of_conduction_states_at_300_K_per_cm3": 2.1e+21, "conduction_bottom_at": "Γ", "distance_to_the_next_conduction_band_of_its_spin_eV": 0.04, "hole_mass_mₑ": 24, "hole_masses_by_direction_mₑ": {"at 2° from c": 8.5, "at 2° from the normal to the bc plane": "over 50", "along b": "over 50"}, "hole_density_of_states_mass_mₑ": 21, "effective_density_of_valence_states_at_300_K_per_cm3": 2.4e+21, "valence_top_at": "zone-boundary point k = (1, 0, −0.5)", "distance_to_the_next_valence_band_of_its_spin_eV": 0.04}, "structure": {"cell": {"a": 12.395, "b": 6.67, "c": 9.207, "beta": 129.46}, "sites": [["Tc", "4e", 0, 0.0154, 0.25], ["S", "8f", 0.0919, 0.2481, 0.5431], ["O", "8f", 0.0529, 0.2298, 0.1511], ["O", "8f", 0.0792, 0.2042, 0.6907], ["O", "8f", 0.1618, 0.0707, 0.526], ["O", "8f", 0.1573, 0.4355, 0.5754]], "relaxed_in": "r²SCAN+rVV10", "starting_structure": "a calculated one from the Alexandria database"}, "ground_state": {"method": "r²SCAN+rVV10", "program": "dft", "energy_above_hull_meV_per_atom": 11, "magnetic_order": "antiferromagnetic"}, "notes_on_the_results": {"notes": ["Electrons, whose edge lies at Γ: 18.1 mₑ along a, 58 along b and 980 normal to the ab plane, with a harmonic mean of 40.9. Their density-of-states mass, with all bands and valleys, is 19.2 mₑ. At the edge's own wavevector, the next band of its spin lies 0.11 eV higher. Among the states within 0.1 eV of the edge, that vertical distance falls to about 0.04 eV.", "Holes, whose edge lies at the zone-boundary point k = (1, 0, −0.5): 8.48 mₑ at 2° from c, 160 at 2° from the normal to the bc plane and 350 along b, with a harmonic mean of 23.6. Their density-of-states mass, with all bands and valleys, is 21.2 mₑ. At the edge's own wavevector, the next band of its spin lies 0.28 eV lower. Among the states within 0.1 eV of the edge, that vertical distance falls to about 0.04 eV."], "on_the_method": {"known_error": "We have no test on magnets or on bands as narrow as its electrons' and holes', whose masses depend strongly on the functional, and whose real carriers often hop as small polarons."}}, "run_times": {"this_property": ["r²SCAN+rVV10 single point with band energies, 5 runs (22 atoms, 144 k-points, spin-polarised): from 27 s (bands at 1 k-point) to 1.7 min (bands at 189 k-points) on 16 vCPUs, summing to 5.2 min.", "BoltzTraP2, band interpolation and Boltzmann transport (22 atoms, 12 bands, 204 irreducible k-points): 6 s on 4 vCPUs (AMD EPYC).", "Together these used 84 vCPU-minutes."]}}